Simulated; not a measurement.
{"material": "V(110) on SrF₂(110) (fluorite structure)", "family": "metal films on oxides and halides", "design": {"metal": "V(110)", "substrate": "SrF2(110)"}, "interface": "V(110) on SrF₂(110) (fluorite structure)", "metal_structure": "bcc", "model": "A clean film on a clean face, at 0 K. It is strained to a common cell with at least six of its atoms to a layer, and never to a smaller one or a multiple of that, even where the two lattices match, so it usually meets the face at many different sites. The work of adhesion is the work to part them, or twice the metal's surface energy if that is less. The contact angle follows from it by the Young–Dupré equation.", "method": "r²SCAN+rVV10 with PAW at 450 eV, in the DFT code. The learned potential PET-MAD searched for the face's reconstruction and the film's placing, and DFT relaxed the lowest that it found, with the ceramic's lower half held and the film's outer layers rigid. There is no dipole correction. Each material's crystal and surface energy, and an insulator's band edges, were calculated once beforehand, and aren't among this design's timed runs.", "check_against_measurements": {"summary": "The work of adhesion was compared with published wetting, mostly read at second hand (Harding 1970, Ogino 1973, Li 1992, Gladkikh 2015, and others). Nearly all is of liquid drops, whose works were divided by 0.78, the median ratio of the liquids' measured tensions to the calculated surface energies. On 46 pairs, changes were 0.73 J/m² off, against 0.84 for predicting none, but changes of substrate alone were no better than predicting none, and Fe, Co and Ni on silica came out about 1 J/m² too low. So the least change is supported only for a change of metal. A single contact angle, fitted to all pairs, does better, at 0.60. Pairs that reacted in the laboratory were left out, though some are allowed here, such as Ti on MgO. The angle was not scored, and the height and the barrier are unchecked. Three pairs that were found later, on Y₂O₃ and BaTiO₃, were missed by 0.4 to 0.6 J/m², and leave those figures nearly as they are. Only 16 of the listed crystals were compared, so the rest are unchecked, as are films of Sb, Bi and compounds.", "properties": {"work of adhesion": {"bar": "missed, with an error in a change of 0.73 J/m² where at most 0.45 was allowed, and 73% of signs right where 80% were needed", "least_change_taken_as_resolved": "0.8 J/m²"}}, "failed": {"a work of adhesion's change between two substrates": "an error in a change of 0.68 J/m², against a bar of 0.45 and 0.60 for predicting no change"}}, "known_limit": "The work to part is the strained film's, while the metal's surface energy is the unstrained one. The contact angle, the cap on the work of adhesion and any interface energy therefore mix the two, and may be biased where the strain changes the film's area by over 5%, as it does in this cell. The size of that bias wasn't calculated.", "work_of_adhesion_J_per_m2": 0.82, "work_to_part_J_per_m2": 0.82, "work_to_part_before_sides_relax_J_per_m2": 1.51, "work_to_part_by_PET_MAD_J_per_m2": 0.76, "given_back_as_sides_relax_J_per_m2": {"film": 0.56, "ceramic": 0.13}, "contact_angle_degrees": 136, "metal_surface_energy_J_per_m2": 2.92, "ceramic_surface_energy_mean_of_both_faces_J_per_m2": 0.75, "first_layer_above_highest_ceramic_atom_angstrom": 2.37, "first_layer_to_nearest_ceramic_atom": {"V–F": {"least_angstrom": 2.13, "mean_angstrom": 2.83, "film_atoms": 12, "film_atoms_near_the_least": 6, "near_means_within_angstrom": 0.35}, "V–Sr": {"least_angstrom": 2.95, "mean_angstrom": 3.42, "film_atoms": 12, "film_atoms_near_the_least": 5, "near_means_within_angstrom": 0.35}}, "in_the_top_angstrom_of_a_cell_of_the_bare_face": "2 F and 1 Sr", "area_angstrom2": 70.5, "film_principal_strains": [-0.0316, -0.0316], "angle_as_laid_between_film_shortest_in_plane_bond_and_face_shortest_repeat_degrees": 35.3, "k_mesh": [4, 3, 1], "electron_barrier_with_HSE06_edges_eV": 2.11, "ceramic_HSE06_gap_on_its_mesh_eV": 9.11, "barrier_range_over_the_middle_atoms_eV": 0.27, "barrier_definition": "The bulk's HSE06 conduction edge, lined up on the electrostatic potential at the slab's middle atoms, less the slab's r²SCAN+rVV10 Fermi level. The range is the span of those atoms' line-ups. That span is between single sites of a thin, relaxed slab, and isn't the mean's error. In 173 test designs the innermost atoms alone moved the mean by at most about 0.25 eV.", "bulk_HSE06_and_r2SCAN_edges_seconds_on_16_CPUs": 8, "structure_relaxed_by_PET_MAD": {"cell_angstrom": [[4.075, 5.763, 0.0], [-8.151, 5.763, 0.0], [0.0, 0.0, 28.263]], "elements": ["F", "F", "F", "Sr", "Sr", "Sr", "F", "F", "F", "F", "F", "F", "Sr", "Sr", "Sr", "F", "F", "F", "F", "F", "F", "Sr", "Sr", "Sr", "F", "F", "F", "F", "F", "F", "Sr", "Sr", "Sr", "F", "F", "F", "F", "F", "F", "Sr", "Sr", "Sr", "F", "F", "F", "V", "V", "V", "V", "V", "V", "V", "V", "V", "V", "V", "V", "V", "V", "V", "V", "V", "V", "V", "V", "V", "V", "V", "V", "V", "V", "V", "V", "V", "V", "V", "V", "V", "V", "V", "V", "V", "V", "V", "V", "V", "V", "V", "V", "V", "V", "V", "V"], "positions_angstrom": [[-6.113, 4.409, 5.5], [2.038, 4.409, 5.5], [-2.037, 4.409, 5.5], [-4.076, 5.767, 5.627], [-0.001, 0.003, 5.627], [-0.001, 5.767, 5.627], [-2.037, 7.124, 5.502], [-6.112, 7.124, 5.502], [2.038, 7.124, 5.502], [-4.076, 7.207, 7.546], [-0.001, 1.444, 7.546], [-0.001, 7.207, 7.546], [-2.04, 8.648, 7.472], [2.035, 2.885, 7.472], [-2.04, 2.885, 7.472], [-4.076, 10.085, 7.543], [-0.001, 4.322, 7.543], [-4.076, 4.322, 7.543], [-6.113, 4.322, 9.581], [2.038, 4.322, 9.581], [-2.038, 4.322, 9.581], [-4.075, 5.763, 9.581], [0.0, 0.0, 9.581], [0.0, 5.763, 9.581], [-2.038, 7.204, 9.581], [-6.113, 7.204, 9.581], [-2.038, 1.441, 9.581], [-4.085, 7.288, 11.599], [-0.016, 1.429, 11.649], [0.033, 7.228, 11.675], [-1.992, 8.642, 11.584], [1.996, 2.884, 11.586], [-2.036, 2.882, 11.624], [-4.059, 10.002, 11.598], [-0.028, 4.299, 11.675], [-4.055, 4.335, 11.648], [-5.903, 4.24, 13.856], [2.043, 4.314, 13.878], [-2.214, 4.488, 13.918], [-4.157, 5.919, 13.534], [4.166, 5.602, 13.532], [0.004, 5.761, 13.6], [-2.033, 7.209, 13.881], [-6.31, 7.283, 13.852], [2.225, 7.034, 13.924], [3.601, 8.957, 16.466], [2.414, 6.868, 15.988], [6.126, 10.041, 15.962], [1.677, 10.415, 15.982], [0.486, 8.322, 16.465], [4.083, 11.52, 16.565], [-0.46, 11.815, 16.57], [-1.638, 9.741, 15.932], [2.034, 13.006, 15.962], [5.73, 7.545, 15.925], [-3.599, 11.23, 16.567], [0.005, 14.405, 16.381], [4.793, 9.611, 18.444], [4.067, 7.215, 18.428], [3.35, 4.763, 18.434], [2.71, 11.002, 18.423], [2.039, 8.642, 18.428], [1.362, 6.282, 18.429], [0.726, 12.528, 18.44], [0.011, 10.067, 18.429], [-0.717, 7.675, 18.438], [-1.35, 13.886, 18.386], [-2.035, 11.525, 18.456], [-2.726, 9.165, 18.39], [3.393, 9.126, 20.659], [2.713, 6.725, 20.659], [6.11, 10.086, 20.659], [1.355, 10.567, 20.659], [0.676, 8.165, 20.659], [4.072, 11.527, 20.659], [-0.683, 12.008, 20.659], [-1.362, 9.606, 20.659], [2.034, 12.968, 20.659], [5.43, 7.685, 20.659], [-3.4, 11.047, 20.659], [-0.003, 14.409, 20.659], [4.751, 9.606, 22.763], [4.072, 7.205, 22.763], [3.393, 4.804, 22.763], [2.713, 11.047, 22.763], [2.034, 8.646, 22.763], [1.355, 6.244, 22.763], [0.676, 12.488, 22.763], [-0.003, 10.087, 22.763], [-0.683, 7.685, 22.763], [-1.362, 13.929, 22.763], [-2.041, 11.527, 22.763], [-2.72, 9.126, 22.763]]}, "structure_relaxed_by_DFT": {"cell_angstrom": [[4.075, 5.763, 0.0], [-8.151, 5.763, 0.0], [0.0, 0.0, 28.263]], "elements": ["F", "F", "F", "Sr", "Sr", "Sr", "F", "F", "F", "F", "F", "F", "Sr", "Sr", "Sr", "F", "F", "F", "F", "F", "F", "Sr", "Sr", "Sr", "F", "F", "F", "F", "F", "F", "Sr", "Sr", "Sr", "F", "F", "F", "F", "F", "F", "Sr", "Sr", "Sr", "F", "F", "F", "V", "V", "V", "V", "V", "V", "V", "V", "V", "V", "V", "V", "V", "V", "V", "V", "V", "V", "V", "V", "V", "V", "V", "V", "V", "V", "V", "V", "V", "V", "V", "V", "V", "V", "V", "V", "V", "V", "V", "V", "V", "V", "V", "V", "V", "V", "V", "V"], "positions_angstrom": [[-6.113, 4.409, 5.5], [2.038, 4.409, 5.5], [-2.037, 4.409, 5.5], [-4.076, 5.767, 5.627], [-0.001, 0.003, 5.627], [-0.001, 5.767, 5.627], [-2.037, 7.124, 5.502], [-6.112, 7.124, 5.502], [2.038, 7.124, 5.502], [-4.076, 7.207, 7.546], [-0.001, 1.444, 7.546], [-0.001, 7.207, 7.546], [-2.04, 8.648, 7.472], [2.035, 2.885, 7.472], [-2.04, 2.885, 7.472], [-4.076, 10.085, 7.543], [-0.001, 4.322, 7.543], [-4.076, 4.322, 7.543], [-6.113, 4.322, 9.581], [2.038, 4.322, 9.581], [-2.038, 4.322, 9.581], [-4.075, 5.763, 9.581], [0.0, 0.0, 9.581], [0.0, 5.763, 9.581], [-2.038, 7.204, 9.581], [-6.113, 7.204, 9.581], [-2.038, 1.441, 9.581], [-4.093, 7.277, 11.561], [-0.008, 1.436, 11.599], [0.028, 7.22, 11.629], [-2.0, 8.625, 11.614], [2.0, 2.9, 11.613], [-2.037, 2.881, 11.709], [-4.057, 10.012, 11.56], [-0.027, 4.306, 11.628], [-4.067, 4.326, 11.599], [-5.964, 4.251, 13.74], [2.05, 4.336, 13.773], [-2.183, 4.486, 13.803], [-4.168, 5.894, 13.495], [4.168, 5.631, 13.495], [0.0, 5.763, 13.575], [-2.05, 7.19, 13.774], [-6.261, 7.275, 13.739], [2.184, 7.04, 13.804], [3.608, 8.926, 16.426], [2.411, 6.874, 15.927], [6.131, 10.042, 15.901], [1.664, 10.414, 15.925], [0.469, 8.365, 16.424], [4.075, 11.527, 16.523], [-0.474, 11.764, 16.528], [-1.691, 9.702, 15.851], [2.019, 13.01, 15.902], [5.768, 7.588, 15.848], [-3.602, 11.29, 16.528], [-0.001, 14.409, 16.332], [4.79, 9.611, 18.409], [4.067, 7.225, 18.364], [3.367, 4.774, 18.403], [2.718, 11.012, 18.408], [2.036, 8.646, 18.414], [1.354, 6.282, 18.409], [0.704, 12.517, 18.405], [0.005, 10.066, 18.364], [-0.719, 7.683, 18.406], [-1.348, 13.907, 18.362], [-2.039, 11.527, 18.46], [-2.732, 9.148, 18.364], [3.394, 9.126, 20.57], [2.715, 6.725, 20.57], [6.111, 10.087, 20.57], [1.356, 10.567, 20.57], [0.677, 8.166, 20.57], [4.073, 11.528, 20.57], [-0.681, 12.008, 20.57], [-1.361, 9.606, 20.57], [2.035, 12.968, 20.57], [5.432, 7.685, 20.57], [-3.398, 11.047, 20.57], [-0.002, 14.409, 20.57], [4.752, 9.607, 22.675], [4.073, 7.205, 22.675], [3.394, 4.804, 22.675], [2.715, 11.047, 22.675], [2.035, 8.646, 22.675], [1.356, 6.245, 22.675], [0.677, 12.488, 22.675], [-0.002, 10.087, 22.675], [-0.682, 7.686, 22.675], [-1.361, 13.929, 22.675], [-2.04, 11.528, 22.675], [-2.719, 9.126, 22.675]]}, "run_times": ["search of a film's placings with PET-MAD (93 atoms): 110 s on 16 vCPUs (AMD EPYC).", "r²SCAN+rVV10 relaxation of a slab, 5 runs (45 to 93 atoms): 30 to 416 s each on 16 vCPUs (AMD EPYC).", "r²SCAN+rVV10 levels of a slab (93 atoms): 69 s on 16 vCPUs (AMD EPYC)."]}